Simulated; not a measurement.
{"material": "Ni₃Si on AlGaN₂(000-1)", "family": "contacts to nitride semiconductors", "design": {"semiconductor": "AlGaN2", "face": "(000-1)", "contact": "Ni3Si"}, "name": "Ni₃Si on AlGaN₂(000-1)", "semiconductor": "AlGaN2", "semiconductor_face": "(000-1)", "contact": "Ni3Si", "contact_structure": "Cu₃Au type", "contact_space_group": "Pm-3m", "spin": "none, so any magnetic order is left out", "terminating_element": null, "segregated_element": null, "method": "Periodic cells of alternating semiconductor and contact, each with two interfaces and its own orientation of the contact, which takes the strain. The learned potential PET-MAD chose each cell's endings and arrangement. Our DFT code then relaxed all but the semiconductor's middle in r²SCAN (PAW, 480 eV). A barrier joins r²SCAN's Fermi level to the bulk's HSE06 band edges through the electrostatic potential in that middle, with spin–orbit coupling in the valence edge. It is the named face's, and the interface energy is the mean of that face's and the opposite one's. The interface energy is against the bulk semiconductor and the strained contact, whose strain energy is the learned potential's, at the chemical potentials given, which are in the middle of any range that is left free, and against the pure element for any added atoms. That with no reservoir has each cell at the potentials that favour it least, of those that the two crystals allow with the difference between the two mixed elements held as given. A relaxation has settled once its forces are under 0.12 eV/Å and the next step promises under 0.03 eV, or once they are under 0.35 eV/Å and two steps have gained under 0.03 eV.", "check_against_measurements": {"summary": "This method failed its comparison with measurements on such contacts. Against published electron barriers of 13 contacts on GaN and AlN, it was 1.16 eV off (root mean square), though studies of n-type and p-type layers differ by more than that among themselves. Within one study, the difference between two contacts was 1.00 eV off, which is worse than the 0.42 eV of predicting none. AlGaN₂, BN, most compounds and interface energies are unchecked. That comparison came before the search was made to favour stoichiometric faces, and a rerun of most of its cases was still worse than predicting none. The calculated gaps of GaN and AlN are 3.15 and 5.61 eV, against a measured 3.43 (Liu et al., MRS Proceedings) and 6.02 (Physical Review B 82, 075208, 2010). So these values are this method's, and aren't known to be a real contact's.", "properties": {}}, "notes": ["across this face the ordered alloy is a stack of pure planes, and each face is tried with only three of its four endings, so which parent compound's layer the contact meets, and a surplus of up to a plane, needn't be a preference", "on this polar face the barrier is rough, as the potential's slope in the semiconductor's middle is followed in a straight line to the face", "every interface is clean and at 0 K; the search lets the outer 3 to 4 Å of each crystal mix, which for a reactive metal can take up most or all of the contact, as that may be only 11 Å thick", "the search is short and can miss the lowest arrangement, and the barriers have no image lowering or band bending", "the k-mesh is shifted to leave out the zone's centre, so states at a band's very edge aren't sampled; a negative barrier means that the Fermi level lies in the band, and its size is rough", "VASP supplied the band edges' small steps from the k-mesh to the true extrema, and the spin–orbit shift", "the two mixed elements' chemical potentials differ as the energies of formation of AlN and GaN do, or as nearly as the contact allows", "in choosing the cells, any more or less N than a stoichiometric face has was priced at whichever end of the semiconductor's range of chemical potentials favours it least", "AlGaN₂ is an ordered crystal, which stands for the alloy with equal parts", "the search could add or remove outer atoms, so the element that meets the contact needn't be the one that usually ends this face"], "electron_barrier_eV": 1.65, "hole_barrier_eV": 2.53, "hse06_band_gap_eV": 4.18, "interface_energy_J_per_m2": 2.16, "interface_energy_with_no_reservoir_J_per_m2": 2.59, "values_are": "means over the cells", "cells_without_a_result": 0, "barrier_standard_error_eV": 0.24, "barrier_standard_error_is": "from these cells' scatter", "chemical_potentials_against_the_elements_eV": {"Al": -2.6, "Ga": -0.65, "N": -0.65, "Ni": -0.29, "Si": -0.87}, "cells": [{"contact_face": "(111)", "contact_strains_percent": [-1.9, -1.9], "area_angstrom2": 60.0, "formula": "Al35Ga28N63Ni56Si23", "electron_barrier_eV": 1.42, "hole_barrier_eV": 2.77, "interface_energy_J_per_m2": 2.12, "rough_electron_barrier_at_the_opposite_face_eV": 2.18, "k_mesh": [4, 4, 1], "largest_force_eV_per_angstrom": 0.103, "relaxation_settled": true, "thickest_mixed_layer_angstrom": 0.0, "contact_atoms": 79, "contact_atoms_over_3.6_angstrom_from_the_semiconductors": 59, "structure_from_the_learned_potential": {"lattice_angstrom": [[6.291, 5.448, 0.0], [-7.864, 2.724, 0.0], [0.822, -0.679, 37.28]], "species": ["Si", "Ni", "Ni", "Ni", "Si", "Ni", "Si", "Ni", "Ni", "Ni", "Ni", "Ni", "Si", "Ni", "Si", "Ni", "Ni", "Si", "Si", "Ni", "Ni", "Ni", "Ni", "Ni", "Al", "Al", "Al", "Al", "Al", "Al", "Al", "N", "N", "N", "N", "N", "N", "N", "Ga", "Ga", "Ga", "Ga", "Ga", "Ga", "Ga", "N", "N", "N", "N", "N", "N", "N", "Al", "Al", "Al", "Al", "Al", "Al", "Al", "N", "N", "N", "N", "N", "N", "N", "Ga", "Ga", "Ga", "Ga", "Ga", "Ga", "Ga", "N", "N", "N", "N", "N", "N", "N", "Al", "Al", "Al", "Al", "Al", "Al", "Al", "N", "N", "N", "N", "N", "N", "N", "Ga", "Ga", "Ga", "Ga", "Ga", "Ga", "Ga", "N", "N", "N", "N", "N", "N", "N", "Al", "Al", "Al", "Al", "Al", "Al", "Al", "N", "N", "N", "N", "N", "N", "N", "Ga", "Ga", "Ga", "Ga", "Ga", "Ga", "Ga", "N", "N", "N", "N", "N", "N", "N", "Al", "Al", "Al", "Al", "Al", "Al", "Al", "N", "N", "N", "N", "N", "N", "N", "Ni", "Si", "Si", "Si", "Si", "Ni", "Ni", "Ni", "Ni", "Ni", "Ni", "Ni", "Ni", "Ni", "Ni", "Ni", "Si", "Si", "Si", "Ni", "Ni", "Ni", "Ni", "Ni", "Ni", "Ni", "Ni", "Ni", "Si", "Si", "Si", "Ni", "Ni", "Ni", "Ni", "Ni", "Ni", "Ni", "Ni", "Ni", "Si", "Si", "Si", "Ni", "Ni", "Ni", "Ni", "Ni", "Ni", "Ni", "Ni", "Ni", "Si", "Si", "Si"], "cartesian_positions_angstrom": [[-2.556, 6.311, -15.093], [-3.335, 3.985, -15.05], [-5.684, 3.586, -15.01], [3.0, 3.113, -15.007], [-4.104, 1.73, -14.902], [-0.172, 0.416, -14.989], [0.603, 2.671, -14.895], [-1.754, 2.178, -14.968], [3.781, 5.364, -14.94], [-0.986, 4.48, -14.924], [-0.195, 6.751, -14.931], [1.39, 4.931, -14.874], [-2.056, 3.407, -13.034], [-3.394, 5.336, -13.008], [-6.649, 2.808, -13.003], [-4.355, 3.113, -12.964], [1.985, 2.293, -12.96], [2.762, 4.44, -12.976], [-1.136, 5.799, -12.952], [5.254, 4.868, -12.861], [-2.803, 1.176, -12.813], [-0.417, 1.743, -12.804], [0.282, 4.041, -12.711], [1.046, 6.356, -12.703], [1.55, 2.712, -10.56], [-4.709, 2.705, -10.55], [-3.164, 5.454, -10.545], [6.252, 5.456, -10.497], [3.154, 5.488, -10.471], [-1.544, 2.689, -10.474], [0.025, 5.439, -10.454], [-3.132, 3.627, -9.942], [3.132, 3.644, -9.94], [-6.294, 3.615, -9.936], [-1.574, 6.348, -9.933], [0.004, 3.628, -9.891], [1.575, 6.359, -9.88], [-1.575, 0.907, -9.853], [-6.287, 3.626, -7.951], [3.139, 3.63, -7.95], [-3.143, 3.632, -7.949], [-1.575, 6.352, -7.937], [0.005, 3.628, -7.908], [1.573, 6.361, -7.901], [-1.571, 0.905, -7.882], [-3.15, 5.448, -7.298], [-0.004, 5.448, -7.277], [-1.576, 2.729, -7.273], [-4.714, 2.732, -7.284], [1.578, 2.715, -7.286], [3.142, 5.438, -7.272], [-7.854, 2.717, -7.28], [-4.716, 2.728, -5.379], [-3.146, 5.447, -5.386], [-1.574, 2.727, -5.371], [-0.001, 5.448, -5.374], [0.006, -0.004, -5.376], [1.577, 2.72, -5.38], [3.145, 5.442, -5.371], [-6.29, 3.63, -4.812], [3.146, 3.628, -4.812], [-3.146, 3.634, -4.812], [-1.575, 6.353, -4.813], [-1.571, 0.906, -4.815], [0.003, 3.63, -4.814], [1.572, 6.357, -4.814], [-6.291, 3.632, -2.846], [3.145, 3.632, -2.846], [-3.145, 3.632, -2.846], [-1.573, 6.356, -2.846], [-1.573, 0.908, -2.846], [0.0, 3.632, -2.846], [1.573, 6.356, -2.846], [-4.718, 2.724, -2.178], [-3.145, 5.448, -2.178], [-1.573, 2.724, -2.178], [0.0, 5.448, -2.178], [0.0, 0.0, -2.178], [1.573, 2.724, -2.178], [3.145, 5.448, -2.178], [-4.718, 2.724, -0.286], [-3.145, 5.448, -0.286], [-1.573, 2.724, -0.286], [0.0, 5.448, -0.286], [0.0, 0.0, -0.286], [1.573, 2.724, -0.286], [3.145, 5.448, -0.286], [-6.291, 3.632, 0.286], [3.145, 3.632, 0.286], [-3.145, 3.632, 0.286], [-1.573, 6.356, 0.286], [-1.573, 0.908, 0.286], [0.0, 3.632, 0.286], [1.573, 6.356, 0.286], [-6.291, 3.632, 2.252], [3.145, 3.632, 2.252], [-3.145, 3.632, 2.252], [-1.573, 6.356, 2.252], [-1.573, 0.908, 2.252], [0.0, 3.632, 2.252], [1.573, 6.356, 2.252], [-4.718, 2.724, 2.919], [-3.145, 5.448, 2.919], [-1.573, 2.724, 2.919], [0.0, 5.448, 2.919], [0.0, 0.0, 2.919], [1.573, 2.724, 2.919], [3.145, 5.448, 2.919], [-4.719, 2.727, 4.8], [-3.142, 5.446, 4.806], [-1.571, 2.726, 4.811], [0.002, 5.449, 4.8], [0.003, -0.003, 4.809], [1.574, 2.726, 4.797], [3.143, 5.449, 4.805], [-6.286, 3.642, 5.396], [3.142, 3.627, 5.39], [-3.154, 3.63, 5.391], [-1.565, 6.346, 5.4], [-1.574, 0.904, 5.375], [0.011, 3.637, 5.402], [1.566, 6.361, 5.399], [3.141, 3.62, 7.333], [1.552, 6.363, 7.347], [-1.568, 0.906, 7.318], [-6.286, 3.647, 7.344], [0.02, 3.648, 7.353], [-3.168, 3.636, 7.341], [-1.553, 6.339, 7.357], [-1.568, 2.743, 7.946], [-7.846, 2.725, 7.964], [3.127, 5.438, 7.976], [-3.152, 5.454, 8.015], [-4.744, 2.719, 8.07], [1.577, 2.73, 8.104], [0.023, 5.44, 8.108], [-1.639, 2.712, 9.795], [3.188, 5.442, 9.822], [-1.595, 8.151, 9.829], [-3.08, 5.429, 9.895], [-4.721, 2.754, 9.962], [1.573, 2.74, 9.99], [0.005, 5.474, 10.021], [-1.562, 0.913, 10.248], [-3.157, 3.639, 10.402], [-1.555, 6.388, 10.434], [3.185, 3.64, 10.551], [-6.336, 3.652, 10.59], [1.655, 6.339, 10.607], [-0.047, 3.62, 10.592], [-1.528, 0.981, 12.196], [-0.678, 3.223, 12.209], [2.413, 6.576, 12.227], [3.68, 3.832, 12.254], [0.916, 0.794, 12.277], [-1.858, 6.894, 12.283], [-2.96, 3.216, 12.29], [3.178, 5.162, 13.928], [2.463, 2.87, 13.988], [0.138, 2.337, 14.013], [-1.397, 4.242, 14.049], [-3.055, 5.99, 14.178], [1.645, 6.99, 14.207], [-6.125, 3.322, 14.269], [-2.263, 1.984, 14.267], [-0.667, 6.495, 14.286], [5.603, 5.536, 14.276], [0.881, 4.705, 14.256], [-3.842, 3.805, 14.329], [4.56, 4.717, 16.189], [-4.842, 2.885, 16.289], [-0.126, 3.788, 16.177], [-0.915, 7.888, 16.279], [-2.478, 3.376, 16.234], [2.229, 4.268, 16.156], [-0.901, 1.531, 16.215], [-4.099, 5.173, 16.237], [0.662, 6.074, 16.269], [3.015, 6.528, 16.219], [1.438, 1.996, 16.202], [-1.709, 5.614, 16.206], [1.969, 5.603, 18.264], [0.382, 1.081, 18.263], [-2.756, 4.706, 18.243], [4.315, 6.05, 18.242], [-5.114, 4.264, 18.273], [-0.4, 5.146, 18.24], [-3.533, 2.432, 18.266], [1.177, 3.343, 18.228], [-1.975, 6.97, 18.24], [0.394, 7.431, 18.285], [-1.177, 2.88, 18.255], [3.524, 3.802, 18.263], [-0.65, 6.519, 20.266], [-2.216, 1.96, 20.258], [2.466, 2.905, 20.307], [1.708, 6.969, 20.296], [0.134, 2.438, 20.299], [-3.029, 6.077, 20.247], [-6.165, 3.348, 20.271], [-1.437, 4.246, 20.256], [3.263, 5.16, 20.327], [5.634, 5.609, 20.264], [-3.803, 3.8, 20.252], [0.916, 4.704, 20.288]]}, "structure_relaxed_in_r2scan": {"lattice_angstrom": [[6.291, 5.448, 0.0], [-7.864, 2.724, 0.0], [0.823, -0.688, 37.286]], "species": ["Si", "Ni", "Ni", "Ni", "Si", "Ni", "Si", "Ni", "Ni", "Ni", "Ni", "Ni", "Si", "Ni", "Si", "Ni", "Ni", "Si", "Si", "Ni", "Ni", "Ni", "Ni", "Ni", "Al", "Al", "Al", "Al", "Al", "Al", "Al", "N", "N", "N", "N", "N", "N", "N", "Ga", "Ga", "Ga", "Ga", "Ga", "Ga", "Ga", "N", "N", "N", "N", "N", "N", "N", "Al", "Al", "Al", "Al", "Al", "Al", "Al", "N", "N", "N", "N", "N", "N", "N", "Ga", "Ga", "Ga", "Ga", "Ga", "Ga", "Ga", "N", "N", "N", "N", "N", "N", "N", "Al", "Al", "Al", "Al", "Al", "Al", "Al", "N", "N", "N", "N", "N", "N", "N", "Ga", "Ga", "Ga", "Ga", "Ga", "Ga", "Ga", "N", "N", "N", "N", "N", "N", "N", "Al", "Al", "Al", "Al", "Al", "Al", "Al", "N", "N", "N", "N", "N", "N", "N", "Ga", "Ga", "Ga", "Ga", "Ga", "Ga", "Ga", "N", "N", "N", "N", "N", "N", "N", "Al", "Al", "Al", "Al", "Al", "Al", "Al", "N", "N", "N", "N", "N", "N", "N", "Ni", "Si", "Si", "Si", "Si", "Ni", "Ni", "Ni", "Ni", "Ni", "Ni", "Ni", "Ni", "Ni", "Ni", "Ni", "Si", "Si", "Si", "Ni", "Ni", "Ni", "Ni", "Ni", "Ni", "Ni", "Ni", "Ni", "Si", "Si", "Si", "Ni", "Ni", "Ni", "Ni", "Ni", "Ni", "Ni", "Ni", "Ni", "Si", "Si", "Si", "Ni", "Ni", "Ni", "Ni", "Ni", "Ni", "Ni", "Ni", "Ni", "Si", "Si", "Si"], "cartesian_positions_angstrom": [[-2.565, 6.334, -15.073], [-3.349, 3.989, -15.058], [-5.697, 3.623, -15.02], [3.004, 3.131, -15.032], [-4.123, 1.737, -14.876], [-0.187, 0.429, -15.0], [0.583, 2.694, -14.873], [-1.759, 2.186, -14.986], [3.771, 5.398, -14.964], [-1.001, 4.499, -14.929], [-0.202, 6.769, -14.951], [1.376, 4.947, -14.919], [-2.07, 3.404, -13.07], [-3.4, 5.344, -13.012], [-6.681, 2.853, -13.053], [-4.378, 3.135, -12.973], [1.984, 2.341, -12.97], [2.751, 4.482, -13.043], [-1.156, 5.818, -12.947], [5.222, 4.895, -12.857], [-2.81, 1.195, -12.792], [-0.431, 1.763, -12.787], [0.286, 4.075, -12.765], [1.008, 6.402, -12.748], [1.54, 2.706, -10.586], [-4.697, 2.686, -10.567], [-3.157, 5.458, -10.556], [6.25, 5.45, -10.506], [3.158, 5.491, -10.49], [-1.536, 2.68, -10.487], [0.025, 5.434, -10.462], [-3.124, 3.627, -9.941], [3.128, 3.642, -9.947], [-6.287, 3.604, -9.939], [-1.571, 6.346, -9.911], [0.003, 3.621, -9.872], [1.58, 6.349, -9.863], [-1.571, 0.901, -9.835], [-6.283, 3.622, -7.975], [3.139, 3.628, -7.975], [-3.14, 3.632, -7.97], [-1.574, 6.35, -7.948], [0.007, 3.624, -7.923], [1.576, 6.356, -7.916], [-1.57, 0.903, -7.894], [-3.151, 5.446, -7.288], [-0.002, 5.445, -7.263], [-1.576, 2.728, -7.261], [-4.71, 2.73, -7.276], [1.582, 2.71, -7.278], [3.143, 5.433, -7.26], [-7.85, 2.716, -7.269], [-4.715, 2.727, -5.387], [-3.148, 5.446, -5.394], [-1.574, 2.726, -5.377], [-0.001, 5.446, -5.378], [0.007, -0.004, -5.382], [1.578, 2.717, -5.388], [3.145, 5.44, -5.376], [-6.288, 3.629, -4.799], [3.146, 3.626, -4.799], [-3.145, 3.634, -4.8], [-1.575, 6.352, -4.801], [-1.57, 0.905, -4.802], [0.004, 3.628, -4.801], [1.574, 6.357, -4.801], [-6.291, 3.632, -2.846], [3.145, 3.632, -2.846], [-3.145, 3.632, -2.846], [-1.573, 6.356, -2.846], [-1.573, 0.908, -2.846], [0.0, 3.632, -2.846], [1.573, 6.356, -2.846], [-4.718, 2.724, -2.178], [-3.145, 5.448, -2.178], [-1.573, 2.724, -2.178], [0.0, 5.448, -2.178], [0.0, 0.0, -2.178], [1.573, 2.724, -2.178], [3.145, 5.448, -2.178], [-4.718, 2.724, -0.286], [-3.145, 5.448, -0.286], [-1.573, 2.724, -0.286], [0.0, 5.448, -0.286], [0.0, 0.0, -0.286], [1.573, 2.724, -0.286], [3.145, 5.448, -0.286], [-6.291, 3.632, 0.286], [3.145, 3.632, 0.286], [-3.145, 3.632, 0.286], [-1.573, 6.356, 0.286], [-1.573, 0.908, 0.286], [0.0, 3.632, 0.286], [1.573, 6.356, 0.286], [-6.291, 3.632, 2.252], [3.145, 3.632, 2.252], [-3.145, 3.632, 2.252], [-1.573, 6.356, 2.252], [-1.573, 0.908, 2.252], [0.0, 3.632, 2.252], [1.573, 6.356, 2.252], [-4.718, 2.724, 2.919], [-3.145, 5.448, 2.919], [-1.573, 2.724, 2.919], [0.0, 5.448, 2.919], [0.0, 0.0, 2.919], [1.573, 2.724, 2.919], [3.145, 5.448, 2.919], [-4.72, 2.727, 4.807], [-3.143, 5.446, 4.814], [-1.571, 2.726, 4.818], [0.002, 5.448, 4.808], [0.004, -0.004, 4.818], [1.575, 2.726, 4.803], [3.143, 5.449, 4.812], [-6.285, 3.643, 5.39], [3.142, 3.629, 5.385], [-3.154, 3.63, 5.385], [-1.564, 6.346, 5.394], [-1.574, 0.905, 5.372], [0.013, 3.637, 5.396], [1.567, 6.362, 5.392], [3.14, 3.62, 7.341], [1.556, 6.361, 7.352], [-1.566, 0.907, 7.329], [-6.283, 3.647, 7.349], [0.024, 3.647, 7.36], [-3.169, 3.636, 7.347], [-1.548, 6.34, 7.368], [-1.568, 2.744, 7.935], [-7.845, 2.727, 7.95], [3.132, 5.438, 7.967], [-3.149, 5.454, 7.993], [-4.742, 2.717, 8.055], [1.578, 2.727, 8.092], [0.029, 5.438, 8.094], [-1.64, 2.709, 9.8], [3.196, 5.443, 9.832], [-1.596, 8.155, 9.834], [-3.077, 5.432, 9.89], [-4.722, 2.752, 9.967], [1.57, 2.734, 10.001], [0.012, 5.479, 10.029], [-1.56, 0.917, 10.234], [-3.159, 3.643, 10.378], [-1.553, 6.388, 10.381], [3.188, 3.637, 10.53], [-6.339, 3.644, 10.577], [1.673, 6.345, 10.603], [-0.051, 3.622, 10.575], [-1.489, 1.007, 12.195], [-0.686, 3.246, 12.202], [2.434, 6.614, 12.238], [3.698, 3.789, 12.24], [0.932, 0.726, 12.281], [-1.857, 6.846, 12.267], [-2.977, 3.253, 12.282], [3.18, 5.161, 13.891], [2.442, 2.888, 13.956], [0.111, 2.295, 13.973], [-1.382, 4.229, 14.042], [-3.073, 5.982, 14.162], [1.633, 6.978, 14.199], [-6.107, 3.324, 14.264], [-2.278, 1.994, 14.258], [-0.669, 6.51, 14.271], [5.595, 5.513, 14.272], [0.884, 4.699, 14.295], [-3.839, 3.815, 14.357], [4.564, 4.718, 16.162], [-4.828, 2.877, 16.277], [-0.118, 3.776, 16.163], [-0.906, 7.903, 16.283], [-2.462, 3.386, 16.23], [2.24, 4.288, 16.155], [-0.904, 1.535, 16.196], [-4.102, 5.185, 16.238], [0.654, 6.081, 16.278], [3.009, 6.532, 16.216], [1.442, 1.994, 16.173], [-1.709, 5.624, 16.184], [1.961, 5.616, 18.269], [0.371, 1.102, 18.257], [-2.765, 4.713, 18.239], [4.309, 6.051, 18.215], [-5.13, 4.256, 18.25], [-0.41, 5.137, 18.228], [-3.53, 2.433, 18.253], [1.186, 3.348, 18.207], [-1.978, 6.972, 18.219], [0.386, 7.438, 18.31], [-1.185, 2.884, 18.282], [3.522, 3.802, 18.293], [-0.646, 6.522, 20.263], [-2.211, 1.962, 20.252], [2.472, 2.905, 20.297], [1.718, 6.985, 20.308], [0.143, 2.461, 20.303], [-3.015, 6.094, 20.245], [-6.176, 3.362, 20.274], [-1.442, 4.26, 20.273], [3.264, 5.175, 20.321], [5.637, 5.617, 20.223], [-3.808, 3.808, 20.226], [0.912, 4.712, 20.262]]}}, {"contact_face": "(111)", "contact_strains_percent": [-1.9, -1.9], "area_angstrom2": 60.0, "formula": "Al35Ga28N63Ni57Si22", "electron_barrier_eV": 1.89, "hole_barrier_eV": 2.3, "interface_energy_J_per_m2": 2.19, "rough_electron_barrier_at_the_opposite_face_eV": 1.76, "k_mesh": [4, 4, 1], "largest_force_eV_per_angstrom": 0.112, "relaxation_settled": true, "thickest_mixed_layer_angstrom": 0.0, "contact_atoms": 79, "contact_atoms_over_3.6_angstrom_from_the_semiconductors": 59, "structure_from_the_learned_potential": {"lattice_angstrom": [[6.291, 5.448, 0.0], [-7.864, 2.724, 0.0], [-1.94, 2.59, 37.267]], "species": ["Si", "Ni", "Ni", "Ni", "Si", "Ni", "Ni", "Si", "Ni", "Ni", "Ni", "Ni", "Ni", "Si", "Si", "Si", "Ni", "Ni", "Si", "Ni", "Ni", "Ni", "Ni", "Ni", "Al", "Al", "Al", "Al", "Al", "Al", "Al", "N", "N", "N", "N", "N", "N", "N", "Ga", "Ga", "Ga", "Ga", "Ga", "Ga", "Ga", "N", "N", "N", "N", "N", "N", "N", "Al", "Al", "Al", "Al", "Al", "Al", "Al", "N", "N", "N", "N", "N", "N", "N", "Ga", "Ga", "Ga", "Ga", "Ga", "Ga", "Ga", "N", "N", "N", "N", "N", "N", "N", "Al", "Al", "Al", "Al", "Al", "Al", "Al", "N", "N", "N", "N", "N", "N", "N", "Ga", "Ga", "Ga", "Ga", "Ga", "Ga", "Ga", "N", "N", "N", "N", "N", "N", "N", "Al", "Al", "Al", "Al", "Al", "Al", "Al", "N", "N", "N", "N", "N", "N", "N", "Ga", "Ga", "Ga", "Ga", "Ga", "Ga", "Ga", "N", "N", "N", "N", "N", "N", "N", "Al", "Al", "Al", "Al", "Al", "Al", "Al", "N", "N", "N", "N", "N", "N", "N", "Si", "Ni", "Si", "Ni", "Si", "Ni", "Ni", "Ni", "Ni", "Ni", "Ni", "Ni", "Ni", "Ni", "Ni", "Ni", "Si", "Si", "Si", "Si", "Si", "Si", "Ni", "Ni", "Ni", "Ni", "Ni", "Ni", "Ni", "Ni", "Ni", "Si", "Si", "Si", "Ni", "Ni", "Ni", "Ni", "Ni", "Ni", "Ni", "Ni", "Ni", "Si", "Si", "Si", "Ni", "Ni", "Ni", "Ni", "Ni", "Ni", "Ni", "Ni", "Ni"], "cartesian_positions_angstrom": [[-0.477, 6.655, -15.098], [-0.484, 0.331, -14.989], [1.153, 4.81, -15.043], [3.504, 5.283, -14.931], [-2.029, 2.121, -14.86], [5.077, 3.499, -14.922], [-1.219, 4.417, -14.998], [2.716, 3.023, -14.872], [0.32, 2.589, -14.987], [1.887, 0.744, -14.93], [-4.41, 1.646, -14.945], [-3.596, 3.926, -14.913], [-0.019, -0.895, -12.873], [0.506, 1.367, -12.999], [-2.489, 4.88, -13.001], [2.287, 5.645, -13.017], [-1.747, 0.791, -12.721], [-0.054, 5.434, -13.02], [-5.618, 2.182, -12.972], [3.862, 3.892, -12.752], [-1.02, 3.132, -12.925], [1.398, 3.506, -12.907], [2.893, 1.644, -12.777], [-3.39, 2.533, -12.78], [-0.001, 5.431, -10.551], [-1.6, 2.707, -10.558], [-1.591, 8.15, -10.492], [3.178, 5.44, -10.471], [1.607, 2.723, -10.538], [-3.182, 5.476, -10.45], [-4.68, 2.753, -10.478], [-1.563, 0.908, -9.892], [-1.571, 6.339, -9.912], [-3.128, 3.656, -9.885], [0.0, 3.615, -9.958], [-6.296, 3.623, -9.93], [1.579, 6.353, -9.944], [3.136, 3.65, -9.854], [-1.569, 0.912, -7.909], [-1.568, 6.349, -7.925], [-0.0, 3.626, -7.965], [1.57, 6.352, -7.943], [-6.294, 3.632, -7.935], [3.139, 3.634, -7.888], [-3.136, 3.635, -7.91], [-4.72, 2.721, -7.294], [6.294, 5.442, -7.282], [-1.565, 2.727, -7.276], [-3.143, 5.451, -7.268], [0.005, 5.438, -7.293], [1.562, 2.719, -7.281], [3.141, 5.458, -7.275], [-4.719, 2.723, -5.383], [-3.143, 5.448, -5.369], [-1.568, 2.726, -5.375], [0.003, 5.443, -5.384], [0.004, -0.003, -5.376], [1.569, 2.723, -5.377], [3.144, 5.452, -5.373], [-6.29, 3.631, -4.814], [3.143, 3.632, -4.815], [-3.146, 3.629, -4.814], [-1.569, 6.352, -4.814], [-1.57, 0.906, -4.814], [0.001, 3.631, -4.81], [1.57, 6.356, -4.815], [-6.291, 3.632, -2.846], [3.145, 3.632, -2.846], [-3.145, 3.632, -2.846], [-1.573, 6.356, -2.846], [-1.573, 0.908, -2.846], [0.0, 3.632, -2.846], [1.573, 6.356, -2.846], [-4.718, 2.724, -2.178], [-3.145, 5.448, -2.178], [-1.573, 2.724, -2.178], [0.0, 5.448, -2.178], [0.0, 0.0, -2.178], [1.573, 2.724, -2.178], [3.145, 5.448, -2.178], [-4.718, 2.724, -0.286], [-3.145, 5.448, -0.286], [-1.573, 2.724, -0.286], [0.0, 5.448, -0.286], [0.0, 0.0, -0.286], [1.573, 2.724, -0.286], [3.145, 5.448, -0.286], [-6.291, 3.632, 0.286], [3.145, 3.632, 0.286], [-3.145, 3.632, 0.286], [-1.573, 6.356, 0.286], [-1.573, 0.908, 0.286], [0.0, 3.632, 0.286], [1.573, 6.356, 0.286], [-6.291, 3.632, 2.252], [3.145, 3.632, 2.252], [-3.145, 3.632, 2.252], [-1.573, 6.356, 2.252], [-1.573, 0.908, 2.252], [0.0, 3.632, 2.252], [1.573, 6.356, 2.252], [-4.718, 2.724, 2.919], [-3.145, 5.448, 2.919], [-1.573, 2.724, 2.919], [0.0, 5.448, 2.919], [0.0, 0.0, 2.919], [1.573, 2.724, 2.919], [3.145, 5.448, 2.919], [-4.716, 2.728, 4.814], [-3.145, 5.452, 4.811], [-1.57, 2.726, 4.808], [-0.0, 5.449, 4.811], [0.003, -0.002, 4.805], [1.575, 2.724, 4.803], [3.144, 5.442, 4.812], [-6.297, 3.639, 5.396], [3.138, 3.623, 5.405], [-3.141, 3.638, 5.384], [-1.573, 6.359, 5.399], [-1.568, 0.904, 5.376], [0.008, 3.628, 5.391], [1.572, 6.356, 5.379], [-1.562, 0.897, 7.319], [0.019, 3.625, 7.342], [-6.303, 3.651, 7.353], [-3.141, 3.657, 7.342], [1.571, 6.358, 7.333], [-1.581, 6.357, 7.365], [3.139, 3.612, 7.373], [-4.727, 2.741, 7.964], [3.158, 5.446, 7.972], [-1.561, 2.714, 7.976], [-0.0, 5.433, 8.0], [-3.148, 5.459, 8.052], [0.003, 0.011, 8.05], [1.558, 2.72, 8.12], [-1.608, 2.729, 9.828], [-4.671, 2.717, 9.831], [3.13, 5.42, 9.842], [0.004, 5.481, 9.882], [-1.567, 8.141, 9.94], [-3.147, 5.468, 9.987], [1.586, 2.736, 10.047], [1.594, 6.364, 10.306], [-3.145, 3.629, 10.372], [-1.55, 6.357, 10.474], [-1.562, 0.92, 10.475], [3.142, 3.664, 10.513], [-0.069, 3.635, 10.574], [-6.26, 3.59, 10.58], [-2.07, 1.034, 12.173], [1.712, 6.525, 12.213], [-0.788, 3.931, 12.184], [-2.985, 3.175, 12.247], [-6.017, 2.94, 12.229], [3.142, 4.399, 12.274], [-0.957, 6.297, 12.325], [-1.106, 2.428, 13.878], [0.496, 0.619, 14.0], [-4.985, 3.81, 14.021], [4.439, 5.568, 14.182], [-0.247, 4.709, 14.16], [2.069, 5.173, 14.255], [-2.615, 4.346, 14.249], [0.468, 6.978, 14.242], [3.606, 3.317, 14.293], [1.294, 2.897, 14.171], [-3.472, 1.996, 14.246], [-1.909, 6.541, 14.343], [0.771, 5.636, 16.244], [-3.936, 4.709, 16.222], [-0.795, 1.098, 16.126], [2.329, 3.828, 16.281], [-2.349, 2.891, 16.185], [-0.817, 7.481, 16.242], [-0.015, 3.336, 16.151], [-4.732, 2.461, 16.217], [4.691, 4.265, 16.274], [1.578, 1.548, 16.139], [3.143, 6.091, 16.242], [-1.557, 5.174, 16.271], [-6.037, 2.905, 18.252], [3.374, 4.713, 18.274], [-1.327, 3.812, 18.253], [1.824, 6.522, 18.253], [-2.912, 5.627, 18.264], [0.24, 1.984, 18.179], [-0.541, 6.091, 18.265], [2.59, 2.429, 18.256], [-2.11, 1.552, 18.232], [1.006, 4.254, 18.268], [-3.689, 3.356, 18.234], [5.739, 5.177, 18.248], [1.294, 2.902, 20.272], [-3.416, 1.997, 20.255], [-1.854, 6.541, 20.244], [-4.981, 3.813, 20.309], [4.42, 5.634, 20.246], [-0.274, 4.734, 20.303], [0.52, 0.644, 20.233], [2.07, 5.169, 20.318], [-2.637, 4.268, 20.26], [0.533, 6.998, 20.262], [3.638, 3.352, 20.293], [-1.05, 2.464, 20.246]]}, "structure_relaxed_in_r2scan": {"lattice_angstrom": [[6.291, 5.448, 0.0], [-7.864, 2.724, 0.0], [-1.956, 2.581, 37.27]], "species": ["Si", "Ni", "Ni", "Ni", "Si", "Ni", "Ni", "Si", "Ni", "Ni", "Ni", "Ni", "Ni", "Si", "Si", "Si", "Ni", "Ni", "Si", "Ni", "Ni", "Ni", "Ni", "Ni", "Al", "Al", "Al", "Al", "Al", "Al", "Al", "N", "N", "N", "N", "N", "N", "N", "Ga", "Ga", "Ga", "Ga", "Ga", "Ga", "Ga", "N", "N", "N", "N", "N", "N", "N", "Al", "Al", "Al", "Al", "Al", "Al", "Al", "N", "N", "N", "N", "N", "N", "N", "Ga", "Ga", "Ga", "Ga", "Ga", "Ga", "Ga", "N", "N", "N", "N", "N", "N", "N", "Al", "Al", "Al", "Al", "Al", "Al", "Al", "N", "N", "N", "N", "N", "N", "N", "Ga", "Ga", "Ga", "Ga", "Ga", "Ga", "Ga", "N", "N", "N", "N", "N", "N", "N", "Al", "Al", "Al", "Al", "Al", "Al", "Al", "N", "N", "N", "N", "N", "N", "N", "Ga", "Ga", "Ga", "Ga", "Ga", "Ga", "Ga", "N", "N", "N", "N", "N", "N", "N", "Al", "Al", "Al", "Al", "Al", "Al", "Al", "N", "N", "N", "N", "N", "N", "N", "Si", "Ni", "Si", "Ni", "Si", "Ni", "Ni", "Ni", "Ni", "Ni", "Ni", "Ni", "Ni", "Ni", "Ni", "Ni", "Si", "Si", "Si", "Si", "Si", "Si", "Ni", "Ni", "Ni", "Ni", "Ni", "Ni", "Ni", "Ni", "Ni", "Si", "Si", "Si", "Ni", "Ni", "Ni", "Ni", "Ni", "Ni", "Ni", "Ni", "Ni", "Si", "Si", "Si", "Ni", "Ni", "Ni", "Ni", "Ni", "Ni", "Ni", "Ni", "Ni"], "cartesian_positions_angstrom": [[-0.472, 6.656, -15.082], [-0.478, 0.325, -14.995], [1.158, 4.81, -15.034], [3.516, 5.282, -14.942], [-2.039, 2.118, -14.858], [5.077, 3.507, -14.931], [-1.212, 4.425, -15.01], [2.726, 3.01, -14.857], [0.311, 2.601, -15.007], [1.888, 0.75, -14.927], [-4.41, 1.646, -14.954], [-3.597, 3.919, -14.934], [-0.015, -0.907, -12.863], [0.497, 1.367, -13.05], [-2.515, 4.87, -13.049], [2.299, 5.633, -13.051], [-1.727, 0.783, -12.739], [-0.06, 5.42, -13.011], [-5.606, 2.172, -12.956], [3.872, 3.888, -12.739], [-1.032, 3.135, -12.944], [1.403, 3.491, -12.926], [2.888, 1.634, -12.788], [-3.385, 2.51, -12.798], [-0.006, 5.446, -10.542], [-1.607, 2.706, -10.569], [-1.597, 8.149, -10.49], [3.176, 5.445, -10.461], [1.617, 2.725, -10.545], [-3.182, 5.482, -10.456], [-4.688, 2.754, -10.493], [-1.567, 0.913, -9.88], [-1.577, 6.34, -9.894], [-3.134, 3.662, -9.888], [0.002, 3.618, -9.966], [-6.304, 3.626, -9.925], [1.578, 6.357, -9.933], [3.135, 3.651, -9.845], [-1.57, 0.914, -7.916], [-1.572, 6.351, -7.927], [-0.001, 3.628, -7.977], [1.57, 6.355, -7.951], [-6.297, 3.635, -7.949], [3.14, 3.637, -7.894], [-3.139, 3.638, -7.927], [-4.721, 2.725, -7.29], [6.294, 5.445, -7.275], [-1.566, 2.732, -7.277], [-3.145, 5.45, -7.262], [0.005, 5.439, -7.289], [1.561, 2.721, -7.279], [3.141, 5.461, -7.268], [-4.72, 2.724, -5.387], [-3.144, 5.448, -5.371], [-1.569, 2.728, -5.381], [0.002, 5.445, -5.387], [0.002, -0.001, -5.379], [1.567, 2.723, -5.381], [3.143, 5.454, -5.374], [-6.29, 3.632, -4.811], [3.143, 3.634, -4.811], [-3.146, 3.63, -4.811], [-1.569, 6.355, -4.81], [-1.571, 0.91, -4.81], [0.0, 3.634, -4.808], [1.57, 6.358, -4.811], [-6.291, 3.632, -2.846], [3.145, 3.632, -2.846], [-3.145, 3.632, -2.846], [-1.573, 6.356, -2.846], [-1.573, 0.908, -2.846], [0.0, 3.632, -2.846], [1.573, 6.356, -2.846], [-4.718, 2.724, -2.178], [-3.145, 5.448, -2.178], [-1.573, 2.724, -2.178], [0.0, 5.448, -2.178], [0.0, 0.0, -2.178], [1.573, 2.724, -2.178], [3.145, 5.448, -2.178], [-4.718, 2.724, -0.286], [-3.145, 5.448, -0.286], [-1.573, 2.724, -0.286], [0.0, 5.448, -0.286], [0.0, 0.0, -0.286], [1.573, 2.724, -0.286], [3.145, 5.448, -0.286], [-6.291, 3.632, 0.286], [3.145, 3.632, 0.286], [-3.145, 3.632, 0.286], [-1.573, 6.356, 0.286], [-1.573, 0.908, 0.286], [0.0, 3.632, 0.286], [1.573, 6.356, 0.286], [-6.291, 3.632, 2.252], [3.145, 3.632, 2.252], [-3.145, 3.632, 2.252], [-1.573, 6.356, 2.252], [-1.573, 0.908, 2.252], [0.0, 3.632, 2.252], [1.573, 6.356, 2.252], [-4.718, 2.724, 2.919], [-3.145, 5.448, 2.919], [-1.573, 2.724, 2.919], [0.0, 5.448, 2.919], [0.0, 0.0, 2.919], [1.573, 2.724, 2.919], [3.145, 5.448, 2.919], [-4.715, 2.73, 4.816], [-3.144, 5.454, 4.813], [-1.568, 2.726, 4.81], [0.002, 5.451, 4.813], [0.006, 0.001, 4.807], [1.577, 2.725, 4.804], [3.146, 5.443, 4.814], [-6.294, 3.643, 5.394], [3.141, 3.625, 5.404], [-3.137, 3.64, 5.381], [-1.571, 6.362, 5.396], [-1.566, 0.906, 5.372], [0.012, 3.631, 5.387], [1.575, 6.359, 5.377], [-1.553, 0.899, 7.319], [0.027, 3.626, 7.342], [-6.298, 3.656, 7.355], [-3.134, 3.662, 7.34], [1.577, 6.361, 7.334], [-1.575, 6.361, 7.364], [3.143, 3.616, 7.376], [-4.719, 2.745, 7.952], [3.166, 5.452, 7.967], [-1.554, 2.717, 7.964], [0.006, 5.436, 7.991], [-3.142, 5.463, 8.044], [0.011, 0.013, 8.044], [1.565, 2.723, 8.12], [-1.599, 2.737, 9.821], [-4.662, 2.721, 9.823], [3.134, 5.431, 9.844], [0.011, 5.488, 9.876], [-1.561, 8.144, 9.94], [-3.139, 5.469, 9.983], [1.594, 2.739, 10.057], [1.598, 6.372, 10.292], [-3.134, 3.63, 10.354], [-1.543, 6.361, 10.465], [-1.552, 0.934, 10.469], [3.152, 3.677, 10.511], [-0.065, 3.644, 10.575], [-6.248, 3.585, 10.585], [-2.049, 1.045, 12.176], [1.734, 6.499, 12.214], [-0.801, 3.959, 12.172], [-2.993, 3.174, 12.237], [-5.992, 2.922, 12.226], [3.191, 4.414, 12.279], [-0.942, 6.289, 12.33], [-1.131, 2.452, 13.878], [0.485, 0.63, 13.986], [-5.016, 3.804, 14.028], [4.434, 5.581, 14.192], [-0.266, 4.689, 14.168], [2.049, 5.167, 14.22], [-2.641, 4.33, 14.256], [0.462, 6.984, 14.23], [3.606, 3.315, 14.25], [1.278, 2.88, 14.239], [-3.5, 1.999, 14.251], [-1.912, 6.536, 14.333], [0.758, 5.637, 16.222], [-3.95, 4.701, 16.208], [-0.802, 1.095, 16.123], [2.315, 3.819, 16.26], [-2.357, 2.879, 16.175], [-0.831, 7.472, 16.23], [-0.033, 3.326, 16.17], [-4.744, 2.452, 16.229], [4.673, 4.248, 16.255], [1.569, 1.528, 16.161], [3.131, 6.073, 16.238], [-1.56, 5.162, 16.273], [-6.052, 2.892, 18.271], [3.364, 4.704, 18.283], [-1.34, 3.812, 18.272], [1.81, 6.513, 18.253], [-2.923, 5.616, 18.254], [0.233, 1.98, 18.195], [-0.548, 6.09, 18.265], [2.585, 2.428, 18.248], [-2.119, 1.551, 18.226], [1.0, 4.256, 18.255], [-3.702, 3.353, 18.228], [5.719, 5.176, 18.226], [1.285, 2.897, 20.251], [-3.429, 1.993, 20.217], [-1.864, 6.532, 20.216], [-4.998, 3.812, 20.31], [4.411, 5.633, 20.25], [-0.276, 4.723, 20.307], [0.502, 0.626, 20.24], [2.063, 5.163, 20.323], [-2.651, 4.254, 20.262], [0.529, 6.984, 20.282], [3.638, 3.338, 20.298], [-1.057, 2.452, 20.264]]}}], "notes_on_the_results": {"notes": ["the search could add or remove atoms at the chemical potentials given, as if from a reservoir, and the interface energy includes what that gained; had the two crystals been their only source, with pure elements left over or the alloy's proportions shifted, the same cells would give 2.59 J/m², or less if those elements reacted in turn"]}, "run_times": ["structure search with the learned potential PET-MAD, 2 runs (205 atoms): 842 to 844 s each on 16 vCPUs (AMD EPYC).", "r²SCAN relaxation in our DFT code, 2 runs (205 atoms): 244 to 444 s each on 16 vCPUs (Intel Xeon).", "r²SCAN single point in our DFT code (205 atoms): 4,440 s on 16 vCPUs (Intel Xeon).", "r²SCAN single point in our DFT code (205 atoms): 235 s on 16 vCPUs (AMD EPYC)."]}